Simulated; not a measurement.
{"film": "amorphous In–Ga–Zn oxide (In:Ga:Zn = 2:1:1)", "defect": "an oxygen vacancy", "method": "Plane-wave PAW DFT in VASP 6.6.1, with the potentials In_d, Ga_d_GW, Zn, O and H, at 450 eV, in a periodic amorphous cell of about 72 metal atoms, made self-consistent at the one k-point (¼, ¼, ¼). Each run begins with a rough one in PBEsol, which in a charged cell gives a BRMIX warning, as it starts from neutral atoms. Every run is a single point at a structure that r²SCAN relaxed in our DFT code, in a cell that a learned potential had quenched. A defect's structure is a minimum from a search about one site. It needn't be the lowest there, nor its charge the stable one. The cell has one defect for about 100 O, and a uniform background cancels any charge. Its O are matched to the perfect film's by the least movement, which also names any vacant site, and a distance from the defect is from the nearest of that site and its H. The O K edge is the absorption of X-rays by one O's 1s electron, in the dipole approximation, as the mean of three polarisations. The cell is made self-consistent, without spin, with a whole 1s electron or half of one taken from that O and from the cell, in the meta-GGA r²SCAN or LAK. With that density held, the empty levels are found at four special k-points. A line's energy is its level, plus the cost in total energy of the whole hole in the same functional, plus one constant for each method, which puts crystalline ZnO's highest peak at 537.6 eV, the median of seven published spectra, which span 1.1 eV. Lines are Gaussians, 1 eV wide at half height, and there are no vibrations or excitations of a second electron. Everything is for 528 to 548 eV. The edge is where the cross-section first reaches 0.25 Mb, the mean energy is weighted by it, and a peak is a maximum that stands out by 3% of the highest. An initial-state shift is the depth of r²SCAN's 1s level with no hole, less the mean in the perfect cell. For that, the levels of the half of the atoms that lie furthest from the defect are aligned with the perfect cell's. The O is the hydroxyl's, or at a vacancy the one within 4 Å whose level the vacancy changes most, up or down. It's compared with the O at the same site of the perfect film. A film's spectrum would be the mean over all its O. The initial-state shifts aren't corrected for the charged defect's periodic images or background. In, Ga and Zn count as bonded to O within 2.65, 2.35 and 2.5 Å, and to H within 2.45, 2.2 and 2.25, and H to O within 1.3.", "film's_making": "The film is modelled by 8 cubic, periodic and stoichiometric cells of 171 atoms, with no surface and no hydrogen of their own. A learned potential cooled each from a melt, at 10 K/ps from 1,900 to 700 K, at no pressure. r²SCAN relaxed the cells to zero pressure, though a cube keeps a shear stress of about 1 GPa, and aged them: it put a vacancy (neutral, and +2) or a proton at each O, or a hydride beside each metal atom, relaxed, undid that and relaxed again, and kept any form that was over 0.04 eV lower with no O–O or metal–metal bond. A wider search can still find lower ones. A sputtered or ALD film isn't made so, and its structure may differ.", "known_errors": "At three sites in r²SCAN with a whole hole, a 3×3×3 mesh in place of the four k-points changed the cross-section by 1% on average, and moved the edge and peaks by at most 0.1 eV, though a faint peak can come or go. No larger cell was tried, and no second code has repeated a spectrum.", "lab_check": "Six measured peaks of crystalline β-Ga₂O₃, In₂O₃ and Mg(OH)₂ were compared with our nearest ones. On the scale that we had fixed beforehand, from the highest peaks of ZnO and MgO, r²SCAN's with a whole hole were 1.0 eV off on average, or 30% of the peaks' spacing, which misses our bar of 15%. That matched different peaks of MgO, so after seeing the spectra we set the scale here on ZnO alone. On it the miss is 0.5 eV (15%) with a whole hole in either functional, which is no fresh test. Half a hole does as well on the oxides, but gives no separate first peak in the hydroxide. The heights weren't checked, and we found no measured spectrum of a film like these or of a defect.", "series": "O K edges: oxygen vacancies in amorphous In–Ga–Zn oxide (In:Ga:Zn = 2:1:1)", "cell": {"name": "cell 7, site 90", "atoms_with_no_defect": "In36 Ga18 Zn18 O99", "side_Å": 13.11, "film's_density_g/cm³": 6.1}, "charge": "+2", "metals_about_the_vacant_site_in_the_perfect_film": "InGa2", "atoms_within_4_Å_of_the_defect_or_described_below,_by_their_numbers_in_this_cell,_xyz_in_Å": "the vacant site: 0.00 0.00 0.00; In 9: 1.22 1.40 -0.70; O 152: -0.94 1.97 -0.74; O 98: 1.10 -0.66 -2.22; Ga 39: -1.74 -0.04 1.89; Ga 40: 0.88 -2.23 -1.25; O 162: -0.41 -1.02 2.51; O 156: 1.39 -2.31 0.51; O 138: -2.74 -0.56 0.38; O 108: 2.75 0.95 0.73; Zn 62: -2.74 1.18 -0.76; O 73: -1.75 1.82 2.01; O 96: -0.87 -2.70 -1.57; Zn 60: -2.53 -1.61 -1.49; O 74: -2.48 0.08 -2.29; O 163: 1.04 3.30 0.63; Zn 56: 0.27 -2.84 2.19; O 72: 2.95 1.45 -1.95; In 16: -1.03 3.58 0.94; O 102: 1.04 3.13 -2.15; Ga 51: -0.79 3.28 -2.12", "O": "atom 152", "is": "the most changed O within 4 Å", "neighbours_(and_how_many_O_each_metal_has)": "Ga at 1.91 Å (4 O), Zn at 1.96 Å (4 O), In at 2.24 Å (6 O), In at 2.33 Å (6 O)", "from_the_defect_Å": 2.3, "in_the_perfect_film": "Ga at 1.83 Å (4 O), Zn at 1.90 Å (4 O), In at 2.11 Å (6 O)", "moved_from_there_Å": 0.58, "initial-state_shift_in_r²SCAN_eV": 0.58, "of_which_the_change_from_the_perfect_film_eV": 0.84, "absorption_in_the_perfect_film": {"cross-section_in_Mb_at_every_0.5_eV_from_528_eV": {"r²SCAN, whole hole": "0.00 0.00 0.00 0.00 0.00 0.01 0.03 0.07 0.16 0.35 0.63 0.81 0.78 0.71 0.71 0.81 0.88 0.84 0.79 0.79 0.87 0.93 0.89 0.81 0.75 0.65 0.52 0.40 0.34 0.34 0.36 0.34 0.31 0.29 0.29 0.31 0.35 0.39 0.40 0.39 0.40", "r²SCAN, half a hole": "0.00 0.00 0.00 0.00 0.01 0.03 0.06 0.10 0.19 0.35 0.55 0.68 0.70 0.69 0.70 0.80 0.84 0.86 0.88 0.94 1.04 1.08 1.07 1.06 1.01 0.88 0.70 0.56 0.49 0.50 0.48 0.42 0.37 0.34 0.35 0.39 0.44 0.45 0.44 0.44 0.43", "LAK, whole hole": "0.00 0.00 0.00 0.00 0.00 0.01 0.03 0.08 0.19 0.39 0.65 0.78 0.75 0.68 0.71 0.83 0.85 0.77 0.71 0.75 0.84 0.91 0.86 0.78 0.72 0.63 0.51 0.40 0.34 0.34 0.35 0.33 0.30 0.29 0.29 0.30 0.34 0.38 0.39 0.38 0.39"}, "peaks_in_eV_(and_Mb)": {"r²SCAN, whole hole": "533.6 (0.82), 536.0 (0.88), 538.5 (0.93)", "r²SCAN, half a hole": "538.4 (1.08)", "LAK, whole hole": "533.6 (0.78), 535.8 (0.86), 538.5 (0.91)"}, "edge_eV": {"r²SCAN, whole hole": 532.29, "r²SCAN, half a hole": 532.2, "LAK, whole hole": 532.19}, "mean_energy_eV": {"r²SCAN, whole hole": 538.79, "r²SCAN, half a hole": 539.15, "LAK, whole hole": 538.76}}, "absorption_with_the_defect": {"cross-section_in_Mb_at_every_0.5_eV_from_528_eV": {"r²SCAN, whole hole": "0.00 0.00 0.00 0.00 0.01 0.06 0.16 0.23 0.39 0.69 0.85 0.84 0.79 0.74 0.72 0.71 0.70 0.66 0.63 0.63 0.63 0.70 0.74 0.64 0.56 0.57 0.59 0.60 0.54 0.46 0.44 0.43 0.40 0.37 0.36 0.38 0.40 0.37 0.36 0.36 0.36", "r²SCAN, half a hole": "0.00 0.00 0.00 0.00 0.02 0.10 0.20 0.30 0.43 0.61 0.77 0.89 0.90 0.85 0.79 0.79 0.82 0.78 0.74 0.71 0.77 0.88 0.83 0.71 0.66 0.68 0.76 0.77 0.67 0.61 0.59 0.53 0.47 0.43 0.45 0.49 0.46 0.43 0.42 0.41 0.40", "LAK, whole hole": "0.00 0.00 0.00 0.00 0.02 0.11 0.19 0.25 0.46 0.74 0.79 0.76 0.73 0.72 0.69 0.67 0.68 0.64 0.60 0.60 0.62 0.67 0.68 0.60 0.54 0.55 0.57 0.58 0.52 0.46 0.44 0.42 0.39 0.37 0.36 0.38 0.39 0.35 0.35 0.36 0.36"}, "peaks_in_eV_(and_Mb)": {"r²SCAN, whole hole": "533.1 (0.85), 538.9 (0.74), 541.3 (0.60), 545.9 (0.40)", "r²SCAN, half a hole": "533.8 (0.91), 535.9 (0.82), 538.6 (0.88), 541.3 (0.78), 545.5 (0.49)", "LAK, whole hole": "532.8 (0.80), 538.8 (0.69), 541.3 (0.58), 545.8 (0.39)"}, "edge_eV": {"r²SCAN, whole hole": 531.59, "r²SCAN, half a hole": 531.23, "LAK, whole hole": 531.51}, "mean_energy_eV": {"r²SCAN, whole hole": 538.64, "r²SCAN, half a hole": 538.83, "LAK, whole hole": 538.59}}, "change_from_the_perfect_film_eV": {"edge": {"r²SCAN, whole hole": -0.7, "r²SCAN, half a hole": -0.97, "LAK, whole hole": -0.68}, "mean energy": {"r²SCAN, whole hole": -0.15, "r²SCAN, half a hole": -0.32, "LAK, whole hole": -0.16}}, "run_times": ["r²SCAN ground state, with core levels and field gradients, in VASP, 2 runs (170 to 171 atoms): 644 to 728 s each on 16 vCPUs (AMD EPYC, Intel Xeon).", "r²SCAN single point with a core hole, and its absorption at that density, in VASP, 2 runs (170 to 171 atoms): 2,587 to 3,093 s each on 16 vCPUs (AMD EPYC, Intel Xeon).", "r²SCAN single point with half a core hole, and its absorption at that density, in VASP, 2 runs (170 to 171 atoms): 2,332 to 3,041 s each on 16 vCPUs (AMD EPYC).", "LAK single point with a core hole, and its absorption at that density, in VASP, 2 runs (170 to 171 atoms): 2,094 to 4,238 s each on 16 vCPUs (AMD EPYC).", "LAK ground state, with core levels and field gradients, in VASP, 2 runs (170 to 171 atoms): 713 to 830 s each on 16 vCPUs (AMD EPYC, Intel Xeon)."]}